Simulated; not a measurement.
{"formula": "NpTe2", "space_group": "P4/nmm", "property": "relaxed structure and formation energy", "method": {"name": "r²SCAN+rVV10", "program": "dft", "known_error": "On compounds of Pa to Cm in our tests, with or without rVV10, it missed over 50 measured formation enthalpies by 0.07 to 0.08 eV per atom and 147 volumes by 2.2% on average."}, "notes": ["One compound that might be among its lowest competing phases, Np₃Te₅ (structure by analogy, space group Pnma, with 32 atoms in its primitive cell), went uncalculated, so the energy above the hull may be too low.", "A learned potential took the relaxation's first steps, and DFT finished it. No distortion of lower symmetry was looked for, except any that an order of spins or orbitals brings, so the crystal may be unstable against one.", "The values with spin–orbit coupling rest on a further run, with no atom moved and the spins started along c. All the others leave it out. With Pa to Cm we haven't tested the coupling's effect on the formation energy, which can differ much between functionals.", "The hull is built from a list of measured and predicted phases of these elements, in the same method. Most of those were relaxed by a learned potential and then loosely by DFT, which in a few left the potential's cell as it was.", "In our tests the cohesive energies of Th to Cm missed by up to 1 eV per atom.", "The states at the Fermi level are averaged over about 0.1 eV.", "A label such as Te1 counts that element's sites, in the structure's order.", "The formation energy is relative to α-Np and trigonal Te.", "A partly filled 5f shell has several states in r²SCAN, and a calculation can end in one that is up to 0.1 eV per atom above the lowest, with another gap and another ranking of the magnetic orders. In our tests, r²SCAN's volumes for metals with moments on uranium, plutonium or americium ran from 6% too small to 15% too large.", "The moments on neptunium are the spins alone, without the orbital moment, which opposes the spin and is usually as large or larger. The real moments on neptunium, and their order, may be quite different, and in many such metals they vanish.", "Neptunium has no stable isotope, so this crystal is radioactive.", "DFT can miss strong correlation in the 5f bands of neptunium, so the real states at the Fermi level may be quite different.", "r²SCAN+rVV10 can give a metal moments that are too large, or that the real one lacks, and can choose the wrong order."], "caution": "Some of these results are doubtful; see the notes after them.", "values": {"formation_energy_eV_per_atom": -1.217, "energy_above_hull_meV_per_atom": 0, "cohesive_energy_eV_per_atom": 4.52, "band_gap_eV": 0.0, "states_at_fermi_level_per_eV_per_atom": 0.2, "unenhanced_sommerfeld_coefficient_mJ_per_K2_per_mol_of_atoms": 0.47, "density_g_per_cm3": 9.09, "volume_Å3_per_atom": 29.96, "magnetic_order": "ferromagnetic", "kind_of_order_is_decided_in_this_method": false, "net_moment_μB_per_formula_unit": 3.99, "formation_energy_with_spin_orbit_eV_per_atom": -1.139, "band_gap_with_spin_orbit_eV": 0.0, "states_at_fermi_level_with_spin_orbit_per_eV_per_atom": 0.21, "dimensions_of_bonding": 3, "is_polar": false, "nearest_neighbours_Å": {"Te–Te": 3.16, "Np–Te": 3.25}, "neighbours": {"Np": "9 Te (1 at 3.25, 4 at 3.28 and 4 at 3.31 Å)", "Te1": "4 Te at 3.16 Å and 4 Np at 3.31 Å", "Te2": "5 Np (1 at 3.25 and 4 at 3.28 Å)"}, "lowest_mixture_of_other_formulas": [{"formula": "Np2Te3", "space_group": "Pnma", "share_of_atoms": 0.556, "formation_energy_eV_per_atom": -1.35, "structure_is_by_analogy": true}, {"formula": "NpTe3", "space_group": "Cmcm", "share_of_atoms": 0.444, "formation_energy_eV_per_atom": -0.961, "structure_is_from": "the Materials Project"}], "energy_above_that_mixture_meV_per_atom": -40}, "structure": {"origin_choice": 2, "cell": {"a": 4.472, "c": 8.99}, "sites": [["Np", "2c", 0.25, 0.25, 0.2716], ["Te", "2a", 0.75, 0.25, 0], ["Te", "2c", 0.25, 0.25, 0.6336]], "relaxed_in": "r²SCAN+rVV10", "before_relaxation": {"source": "a calculated one from the Materials Project", "space_group": "P4/nmm", "origin_choice": 2, "cell": {"a": 4.488, "c": 9.058}, "sites": [["Np", "2c", 0.25, 0.25, 0.2714], ["Te", "2a", 0.75, 0.25, 0], ["Te", "2c", 0.25, 0.25, 0.6349]]}}, "notes_on_the_results": {"notes": ["Another structure of this formula, one built by analogy with a form of UTe₂, in space group Immm, lies 15 meV per atom above the crystal.", "The relaxed crystal is itself among the listed phases, one from the Materials Project, and the Materials Project or the COD lists a sample in its space group.", "The magnetic order is undecided, since an order that lay near or below parallel spins in rougher runs has no final run on this structure.", "A distortion to a lower symmetry strains the crystal by up to 0.7%, which is averaged out in the structure that is given."]}, "run_times": {"relaxation_and_ground_state": ["r²SCAN+rVV10 single point, 7 runs (6 atoms, spin-polarised): from 24 s (75 k-points) to 79 s (486 k-points) on 4 vCPUs (AMD EPYC), summing to 5.0 min.", "r²SCAN+rVV10 single point, 9 runs (spin-polarised): from 17 s (12 atoms, 150 k-points, light settings) to 3.7 min (12 atoms, 252 k-points) on 16 vCPUs (AMD EPYC), summing to 11 min.", "r²SCAN+rVV10 relaxation, 7 runs (spin-polarised): from 40 s (6 atoms, 216 k-points, 5 steps) to 7.8 min (12 atoms, 108 k-points, 7 steps) on 16 vCPUs (AMD EPYC), summing to 35 min.", "r²SCAN+rVV10 single point with band energies (6 atoms, 486 k-points, bands at 212 k-points, spin-polarised): 49 s on 16 vCPUs (AMD EPYC).", "r²SCAN+rVV10 single point with density of states (6 atoms, 120 k-points, 960-point k-mesh for the density of states, spin-polarised): 33 s on 16 vCPUs (AMD EPYC).", "r²SCAN+rVV10+SOC single point with density of states (6 atoms, 120 k-points, 960-point k-mesh for the density of states): 2.8 min on 16 vCPUs (AMD EPYC).", "Together these used 14 vCPU-hours."]}}